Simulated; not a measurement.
{"formula": "ZnSiN2", "space_group": "I-42d", "property": "effective masses", "method": {"name": "r²SCAN without spin–orbit coupling or phonons, as the bare bands' conductivity masses, averaged over each edge's carriers at 300 K", "program": "The DFT code and BoltzTraP2 26.3.1", "known_error": "In our tests against HSE06 with spin–orbit coupling, r²SCAN's mean masses were 8% off for the electrons of 12 semiconductors and 13% off for the holes of nine, which were mostly too light."}, "notes": ["A carrier's mass is the harmonic mean over directions.", "The distance to the next band is the least at one k-point, among the states within 0.1 eV of the edge.", "Coordinates of k are in the reciprocal axes of the conventional cell.", "The remaining notes are on the crystal's structure and ground state.", "The gap in r²SCAN is typically 20 to 30% too narrow, by our tests."], "values": {"electron_mass_mₑ": 0.35, "electron_masses_by_direction_mₑ": {"in the ab plane": 0.34, "along c": 0.35}, "electron_density_of_states_mass_mₑ": 0.37, "effective_density_of_conduction_states_at_300_K_per_cm3": 5.5e+18, "conduction_bottom_at": "Γ", "distance_to_the_next_conduction_band_eV": 0.03, "hole_mass_mₑ": 1.4, "hole_masses_by_direction_mₑ": {"in the ab plane": 1.3, "along c": 1.6}, "hole_density_of_states_mass_mₑ": 3.3, "effective_density_of_valence_states_at_300_K_per_cm3": 1.5e+20, "valence_top_at": "near k = (0.61, 0, 0)", "distance_to_the_next_valence_band_eV": 0.44}, "structure": {"cell": {"a": 4.441, "c": 8.299}, "sites": [["Zn", "4a", 0, 0, 0], ["Si", "4b", 0, 0, 0.5], ["N", "8d", 0.3062, 0.25, 0.125]], "relaxed_in": "r²SCAN", "starting_structure": "a calculated one from the Alexandria database"}, "ground_state": {"method": "r²SCAN", "program": "dft", "energy_above_hull_meV_per_atom": 7, "magnetic_order": "none"}, "notes_on_the_results": {"notes": ["The remaining notes are on the crystal's structure and ground state.", "The crystal lies 7 meV per atom above another structure of this formula, one from the Materials Project in space group Pna2_1."]}, "run_times": {"this_property": ["r²SCAN single point with band energies, 7 runs (8 atoms, 5×5×5 k-mesh): from 4 s (bands at 66 k-points) to 19 s (bands at 320 k-points) on 4 vCPUs (AMD EPYC), summing to 70 s.", "BoltzTraP2, band interpolation and Boltzmann transport (8 atoms, 6 bands, 610 irreducible k-points): 37 s on 4 vCPUs (AMD EPYC).", "Together these used 7.1 vCPU-minutes."]}}